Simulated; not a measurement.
{"formula": "Fe2PdAu", "space_group": "P4/mmm", "property": "magnetocrystalline anisotropy and orbital moments", "method": {"name": "r²SCAN with spin–orbit coupling, in the projected form, by second variation, summed by tetrahedra, without the spins' canting", "program": "dft", "known_error": "On 20 ferromagnetic metals in our tests, given their measured structures and orders, it had the measured easy direction for 16 and the anisotropy constant within a factor of two for 10, but another order can reverse its sign. r²SCAN has no unique form for spins that can tilt. On 60 random magnets with small cells, in the DFT code but with smearing, older PAW data and coarser k-meshes, the spin–orbit part in its multicollinear form, which we trust less, differed from the projected form's by a median of 21%, and had the other sign for 6."}, "notes": ["The anisotropy field is 2K/M, the magnetic hardness is √(K/μ₀M²), and the bound on the energy product is for a coercivity as large as that field.", "With so heavy an element, second variation can be a third off a self-consistent result.", "The anisotropy is for 0 K, and includes the dipolar energy. We haven't tested the orbital moments against measurements.", "The remaining notes are on the crystal's structure and ground state.", "r²SCAN puts the magnetic metals Cr, Fe and Co too low in energy beside many of their compounds, so one that has been made can seem unstable, most of all where that element is among its competing phases.", "r²SCAN can give a metal moments that are too large, or that the real one lacks, and can choose the wrong order."], "structure": {"cell": {"a": 3.831, "c": 3.898}, "sites": [["Fe", "2e", 0, 0.5, 0.5], ["Pd", "1a", 0, 0, 0], ["Au", "1c", 0.5, 0.5, 0]], "relaxed_in": "r²SCAN", "starting_structure": "a calculated one from the Alexandria database"}, "values": {"anisotropy_constant_MJ_per_m3": 2.12, "anisotropy_energy_meV_per_magnetic_atom": 0.38, "easy_axis": "c", "direction_is_clear_of_the_k_point_error": true, "anisotropy_field_T": 3.9, "magnetic_hardness_parameter": 1.2, "bound_on_the_energy_product_kJ_per_m3": 367, "spin_magnetisation_T": 1.36, "orbital_moments_μB": {"spins along c": {"Fe": 0.064, "Pd": 0.022, "Au": 0.045}, "spins along a": {"Fe": 0.052, "Pd": 0.023, "Au": 0.056}}}, "ground_state": {"method": "r²SCAN", "program": "dft", "energy_above_hull_meV_per_atom": 51, "magnetic_order": "ferromagnetic"}, "notes_on_the_results": {"notes": ["Spin–orbit coupling is added to the collinear state by second variation. In r²SCAN the spin moments within atomic spheres are Fe 3.24, Pd 0.30, Au 0.14 μB.", "The easy axis is c. Spins at right angles to it, along a, cost 0.379 meV per magnetic atom more, so K = 2.12 MJ/m³, to within about 0.07 from the k-points and how they are summed.", "In meV per magnetic atom, the energy along a less that along c is made of +0.42 from spin–orbit coupling in second variation with smearing, +0.01 from removing the smearing and −0.05 from the dipolar fields between the atoms (without a sample's shape). Half the change in each element's spin–orbit energy is Fe +0.25, Pd −0.09, Au +0.25. That splits what two elements cause together equally between them, and would add up to the first part if second order were exact.", "Orbital moments are means over a site's atoms, projected on orthogonalised (Löwdin) atomic orbitals, in second variation, and positive where parallel to the atom's spin.", "The dipolar part is summed over the spin density of the run without spin–orbit coupling. It leaves out each atom's field on itself, taking an atom to be all the points that lie nearest to it.", "In its projected form, r²SCAN sees the spin density only along the direction that is being tested, so a tilt of the spins away from that direction has no exchange field. Symmetry lets the spins cant when they lie along some of these directions. The projected form leaves out the energy of that canting, which can exceed the whole anisotropy, and reverse its sign.", "The finest k-mesh has 18,522 points. The directions' energies are summed on it by tetrahedra, which have no smearing but converge more slowly with the k-mesh. The density, the spin and orbital moments and the elements' shares have a Gaussian smearing of 0.1 eV. The PAW data and the cutoff, of 561 eV, are the defaults of the DFT code."]}, "run_times": {"this_property": ["r²SCAN single point (4 atoms, 686 k-points, spin-polarised): 7 s on 4 vCPUs (Intel Xeon).", "NumPy and SciPy, dipolar sum over the spin density: 1 s on 4 vCPUs (Intel Xeon).", "r²SCAN single point with force-theorem magnetic anisotropy, continued from the converged state, 2 runs (4 atoms, 686 k-points, spin-polarised): 50 s (5,488-point k-mesh for the non-self-consistent bands) and 98 s (18,522-point k-mesh for the non-self-consistent bands) on 4 vCPUs (Intel Xeon).", "Together these used 10 vCPU-minutes."]}}